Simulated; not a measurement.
{"formula": "Cs2ReO3Cl3", "space_group": "Pnma", "property": "surface energy and band edges", "of": {"face": "(0 0 1)", "termination": "CsOCl2, with Cs at 1.01 Å beneath it as cut"}, "method": {"name": "r²SCAN+rVV10 on a slab, with HSE06 for the band edges that are marked so", "program": "dft", "known_error": "In our tests on ten faces, ionisation energies were on average 0.4 eV off in HSE06 and 0.8 in r²SCAN, and up to 1.1 and 1.7 too low (MgO), and seven faces' affinities 0.3 and 0.4 eV off on average, and up to 0.9 and 1.2; the surface energy is untested."}, "notes": ["The cut breaks 13.8 Cs–Cl (3.43 to 3.80 Å) and 2.8 Cs–O (3.06 Å) bonds per nm², for the two new faces together.", "The slab is bare and stoichiometric. A learned potential (PET-OMat) chose its cut and starting positions, from which r²SCAN+rVV10 relaxed it, with its middle held. A reconstruction may have been missed.", "The values leave out spin–orbit coupling.", "The remaining notes are on the crystal's structure and ground state.", "The gap in r²SCAN+rVV10 is typically 20 to 30% too narrow, by our tests."], "structure": {"cell": {"a": 10.477, "b": 6.896, "c": 12.474}, "sites": [["Cs", "4c", 0.0365, 0.25, 0.1783], ["Cs", "4c", 0.3406, 0.25, 0.9086], ["Re", "4c", 0.3136, 0.25, 0.5658], ["O", "4c", 0.4174, 0.25, 0.6723], ["O", "8d", 0.1356, 0.5541, 0.9915], ["Cl", "4c", 0.118, 0.25, 0.4447], ["Cl", "8d", 0.1767, 0.0164, 0.6691]], "relaxed_in": "r²SCAN+rVV10", "starting_structure": "a calculated one from the Materials Project", "slab": {"atoms": 72, "thickness_A": 24.9, "surface_cell": {"a": 6.9, "b": 10.48, "gamma": 90.0}}}, "values": {"surface_energy_J_per_m2": 0.21, "ionisation_energy_eV": 6.16, "electron_affinity_eV": 3.5, "ionisation_energy_hse06_eV": 6.74, "electron_affinity_hse06_eV": 3.15, "gap_at_face_eV": 2.66, "tensile_surface_stress_averaged_over_directions_N_per_m": 0.0, "outer_atoms_move_out_from_slab_middle_A": {"Cl": -0.13, "O": 0.14, "Cs": -0.06}}, "ground_state": {"method": "r²SCAN+rVV10", "program": "dft", "energy_above_hull_meV_per_atom": 0, "magnetic_order": "none"}, "run_times": {"this_property": ["The learned potential PET-OMat, first guess at the structure, which DFT may not use (36 atoms): 15 s on 4 vCPUs (AMD EPYC).", "The learned potential PET-OMat, screening and relaxations of candidate slabs, 4 runs: from 1.9 min (at most 128 atoms, 1 face) to 14 min (at most 128 atoms, 13 faces) on 16 vCPUs, summing to 23 min.", "r²SCAN+rVV10 relaxation in a fixed cell, 7 runs (cell with vacuum): from 26 s (36 atoms, 6 k-points, 7 steps) to 66 s (72 atoms, 6 k-points, 7 steps) on 16 vCPUs (AMD EPYC), summing to 5.2 min.", "r²SCAN+rVV10 single point, 10 runs: from 8 s (36 atoms, 18 k-points) to 45 s (72 atoms, 2 k-points, cell with vacuum) on 16 vCPUs, summing to 4.2 min.", "r²SCAN+rVV10 single point, 3 runs (36 atoms): from 20 s (12 k-points) to 26 s (4 k-points, cell with vacuum) on 4 vCPUs (AMD EPYC), summing to 66 s.", "r²SCAN+rVV10 single point with band energies, 5 runs: from 9 s (36 atoms, 18 k-points, bands at 1 k-point) to 1.8 min (108 atoms, 6 k-points, bands at 14 k-points, cell with vacuum) on 16 vCPUs, summing to 4.9 min.", "HSE06 single point with band energies (36 atoms, 12 k-points, bands at 4 k-points): 39 s on 32 vCPUs (Intel Xeon).", "HSE06 single point, 3 runs (cell with vacuum): from 28 s (36 atoms, 2 k-points) to 86 s (36 atoms, 4 k-points) on 16 vCPUs, summing to 3.0 min.", "Together these used 11 vCPU-hours.", "These runs were for 4 cuts of its faces together."]}}